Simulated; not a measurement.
{"formula": "VO2", "space_group": "C2/m", "property": "core-level binding energy in X-ray photoemission", "of": {"line": "V 2p3/2"}, "method": {"name": "HSE06 without the valence electrons' spin–orbit coupling, with a core electron taken out of one atom in a supercell of 72 atoms, and the valence electrons relaxed (ΔSCF)", "program": "dft", "known_error": "In our tests without moments, this calculation in HSE06 put 15 measured lines of elements past Ti too low by 0.4 to 2.8 eV, so only differences between one element's crystals should be set against measurements."}, "notes": ["Counted from the valence band's top, an energy tells as much of that top as of the atom's charge, and a spectrum that is counted from the Fermi level would lie higher.", "The sites of V are numbered as the structure lists them, and a value without a site is the mean over its atoms.", "The energies are the calculation's own, with no measured line to set their scale. In the supercell, the DFT code's search for a lower state of the electrons was off. Satellites, vibrations and surfaces are left out.", "The remaining notes are on the crystal's structure and ground state.", "A real form can lie above another if it is made at high pressure or temperature. DFT can also misrank two forms, as r²SCAN puts rutile above anatase, and hcp Co above bcc.", "r²SCAN+U can choose the wrong magnetic order, or give one to a crystal that really has none.", "A U can give moments to a compound with one d electron that really has none, as it does the metal SrVO₃, and VO₂, whose ions really pair."], "caution": "The crystal's structure or ground state is in some doubt; see the notes after the results.", "structure": {"cell": {"a": 8.878, "b": 5.993, "c": 4.458, "beta": 90.48}, "sites": [["V", "4g", 0, 0.2396, 0], ["V", "4i", 0.2582, 0, 0.4866], ["O", "4i", 0.0972, 0, 0.7979], ["O", "4i", 0.3956, 0, 0.1997], ["O", "8j", 0.149, 0.2561, 0.2984]], "relaxed_in": "r²SCAN+U (U = 1 eV on V)", "starting_structure": "a calculated one from the Materials Project"}, "values": {"binding_energy_from_the_valence_band_top_eV": 512.64, "binding_energy_from_the_valence_band_top_by_site_eV": {"V1": 512.56, "V2": 512.72}, "counted_from": "the valence band's top"}, "ground_state": {"method": "r²SCAN+U", "program": "dft", "energy_above_hull_meV_per_atom": 9, "magnetic_order": "ferromagnetic", "kind_of_order_is_decided_in_this_method": false}, "notes_on_the_results": {"notes": ["The spins were started in the crystal's ferromagnetic order, but without its U. The calculated moment on V, if it is real, would split the line into a multiplet. The hole's spin is lined up with it in the cheaper way, and only that one energy is given. Whether the hole leaves its atom in the same spin state isn't checked.", "The hole leaves the supercell charged. The DFT code adds 0.22 eV for its periodic images, with the electrons' permittivity of 9.8 to 11.6 that it gives in PBEsol+U.", "The remaining notes are on the crystal's structure and ground state.", "The crystal lies 9 meV per atom above another structure of this formula, one from our own calculations in space group P2_1/c.", "The magnetic order is undecided, since the lowest states are too close to rank with confidence.", "The gap depends on the order: in r²SCAN+U and on the same k-points, another state, with opposed spins and no net moment, has a gap that is 0.49 eV wider."]}, "run_times": {"this_property": ["HSE06 single point (12 atoms, 96 k-points, spin-polarised): 2.5 min on 16 vCPUs (AMD EPYC).", "PBEsol+U DFPT permittivity and Born charges with their ground state (12 atoms, 256 k-points, 512-point k-mesh for the field's response in a reduced basis, 1,024-point k-mesh for the sum of the electric susceptibility, spin-polarised): 2.8 min on 16 vCPUs (AMD EPYC).", "pydefect, image-charge correction: 2 s on 4 vCPUs (Intel Xeon).", "HSE06 ΔSCF core-level binding energy from a ground state and a core-hole run, 2 runs (72 atoms, 16 k-points, spin-polarised): 3.3 h each on 32 vCPUs (AMD EPYC).", "r²SCAN+U single point (12 atoms, 96 k-points, spin-polarised): 15 s on 4 vCPUs (AMD EPYC).", "r²SCAN+U single point (12 atoms, 216 k-points, spin-polarised): 8 s on 16 vCPUs (AMD EPYC).", "r²SCAN single point (12 atoms, 96 k-points, spin-polarised): 23 s on 4 vCPUs (AMD EPYC).", "r²SCAN ΔSCF core-level binding energy from a ground state and a core-hole run, 2 runs (72 atoms, 36 k-points, spin-polarised): 4.9 to 6.0 min each on 16 vCPUs (AMD EPYC).", "Together these used 217 vCPU-hours."]}}